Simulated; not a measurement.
{"formula": "Ca3(BO3)2", "space_group": "R-3c", "property": "electric field gradients and quadrupole couplings", "method": {"name": "r²SCAN", "program": "dft", "known_error": "In our tests on 74 crystals, 83 quadrupole couplings of various elements lay typically 10% from the measured ones, and within 25% four times in five, though small ones can be far off."}, "notes": ["The gradients are for atoms at rest. Vzz is the tensor's principal value of largest size. A coupling is the size of eQVzz/h, for the isotope's tabulated quadrupole moment Q (Stone, IAEA, INDC(NDS)-0833, 2021).", "The remaining notes are on the crystal's structure and ground state.", "The gap in r²SCAN is typically 20 to 30% too narrow, by our tests."], "caution": "Some of these results are doubtful; see the notes after them.", "structure": {"cell": {"a": 8.624, "c": 11.775}, "sites": [["Ca", "18e", 0.3586, 0, 0.25], ["B", "12c", 0, 0, 0.1175], ["O", "36f", 0.0131, 0.1663, 0.3849]], "relaxed_in": "r²SCAN", "starting_structure": "a measured one from the Crystallography Open Database"}, "values": {"sites": {"Ca": {"Vzz_1e21_V_per_m2": 3.52, "asymmetry": 0.19, "isotope": "43Ca", "quadrupole_coupling_size_MHz": 3.47, "highest_NQR_line_MHz": 0.741}, "B": {"Vzz_1e21_V_per_m2": 2.72, "asymmetry": 0.0, "Vzz_axis": "along c", "isotope": "11B", "quadrupole_coupling_size_MHz": 2.67, "highest_NQR_line_MHz": 1.34}, "O": {"Vzz_1e21_V_per_m2": -4.93, "asymmetry": 0.95, "isotope": "17O", "quadrupole_coupling_size_MHz": 3.05, "highest_NQR_line_MHz": 0.814}}}, "ground_state": {"method": "r²SCAN", "program": "dft", "energy_above_hull_meV_per_atom": 0, "magnetic_order": "none"}, "notes_on_the_results": {"notes": ["By Löwdin's projections, B's p orbital along the axis of Vzz holds 0.54 electrons, and the two across it 0.65 each on average. These counts move charge from anions to cations, so they compare only between sites with like neighbours, and to about 0.03 electron. So small an imbalance says little about the gradient.", "Where the asymmetry is near 1, Vzz's sign and axis say little.", "The remaining notes are on the crystal's structure and ground state.", "Learned potentials relaxed some other structures of this formula and put them higher, and DFT didn't calculate them, so one may still be lower."]}, "run_times": {"this_property": ["r²SCAN single point with electric field gradients (22 atoms, 175 k-points): 17 s on 4 vCPUs (AMD EPYC).", "r²SCAN single point (22 atoms, 175 k-points): 27 s on 4 vCPUs (AMD EPYC).", "Together these used 2.9 vCPU-minutes."]}}